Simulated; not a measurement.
{"formula": "Ni9CuAl2", "space_group": "P4/mmm", "property": "optical response and colour of a metal", "method": {"name": "r²SCAN", "program": "dft", "known_error": "In our tests on 21 metals, its reflectance near 633 nm missed the measured one by 4 percentage points in the median, but by 19 to 28 in copper, TiN and AuAl₂, and in an earlier test by 38 in VN."}, "notes": ["The spectrum is that of independent particles, without local fields or spin–orbit coupling. The free electrons' damping isn't calculated, but taken as 0.1 eV. The transitions between bands are smeared by 0.1 eV, and their lifetimes, which would smooth peaks and dips, are left out.", "A reflectance is a flat surface's at normal incidence, and the colour is that of its mirror reflection in daylight. They and ε are means over polarisations. The film is free-standing and has that mean ε, and the sunlight is AM1.5G. The sphere is far smaller than the wavelength, and a value for a range is a mean over photon energy.", "These are the figures of the magnetic order that is given, and can change much with that order. The plasma energy and colour can be far off if the moments are false.", "The lowest plasmon is taken as the first energy at which ε₁ rises through zero with an ε₂ under 2, or under 5 if that zero is sharp. The strongest peak of energy loss can lie far higher. Over 8 eV ε₁ often grazes zero, so the plasmon can be many eV wide, and another zero could have counted. Its energy hasn't been tested against measurement.", "The remaining notes are on the crystal's structure and ground state.", "r²SCAN can give a metal moments that are too large, or that the real one lacks, and can choose the wrong order."], "structure": {"cell": {"a": 3.518, "c": 10.555}, "sites": [["Ni", "1a", 0, 0, 0], ["Ni", "2e", 0, 0.5, 0.5], ["Ni", "2g", 0, 0, 0.3328], ["Ni", "4i", 0, 0.5, 0.165], ["Cu", "1c", 0.5, 0.5, 0], ["Al", "2h", 0.5, 0.5, 0.3318]], "relaxed_in": "r²SCAN", "starting_structure": "a calculated one from the Alexandria database"}, "values": {"unscreened_plasma_energy_of_free_electrons_eV": 4.3, "least_unscreened_plasma_energy_over_polarisations_eV": 3.72, "polarisation_of_plasmon_and_onset": "across c", "lowest_plasmon_eV": 13.12, "interband_onset_eV": null, "reflectance_percent": {"450 nm": 63, "550 nm": 64, "633 nm": 65, "650 nm": 65}, "permittivity_at_633_nm": {"ε1": -9.7, "ε2": 21}, "interband_ε2": {"0.5 eV": 63, "0.75 eV": 67, "1 eV": 66, "1.25 eV": 40, "1.5 eV": 28, "2 eV": 20, "3 eV": 9.3, "5 eV": 7.8}, "plasmonic_quality_−ε1/ε2_at_633_nm": 0.47, "colour_CIELAB": {"L*": 84, "a*": -1, "b*": 1, "C*": 1}, "sunlight_absorbed_by_an_opaque_piece_percent": 32, "daylight_through_a_10_nm_film_percent": 22, "width_of_hyperbolic_range_eV": 0.0, "absorption_of_a_small_sphere_in_water_um2_per_um3": {"400 to 700 nm": 17, "700 to 1350 nm": 3.6}, "mean_interband_ε2_from_800_to_2500_nm": 53}, "ground_state": {"method": "r²SCAN", "program": "dft", "energy_above_hull_meV_per_atom": 26, "magnetic_order": "ferromagnetic"}, "notes_on_the_results": {"notes": ["The free electrons' plasma energy is 4.30 eV (4.6 across c and 3.7 along c). The plasmon is given for light polarised across c, where the crystal conducts best. That polarisation's ε₁ first rises through zero at 4.32 eV, but with an ε₂ of 5.7 that is too damped to count as a plasmon. The lowest zero that is sharp, or has little loss, is the plasmon at 13.12 eV.", "Up to 8 eV, the mean ε₂ of the transitions between bands has a local peak of 7.7 at 5.4 eV. For light polarised across c, the ε₂ of the transitions between bands is already over 1 at 0.3 eV, the lowest energy that is looked at, so no onset is given. A clear window, in which it stays under 1 just above the plasmon, is looked for only where the plasmon lies under 5 eV.", "Between 0.5 and 5 eV, a small sphere of it in water absorbs with its most prominent peak at 3.96 eV, where its cross-section for each volume is 66 μm² per μm³ and ε is −1.7 + 5.8i. The sphere's plasmon needs ε₁ near −3.5 and a small ε₂.", "From 5.11 eV to 5.35 eV, ε₁ is negative for one polarisation and positive for another, and that is the widest of several such stretches. But to count as hyperbolic it has to be larger in size than ε₂ in both, and no such range is 0.05 eV wide. Within that stretch it comes nearest at 5.24 eV, where ε is 0.20 + 7.6i across c and −0.20 + 7.4i along c."]}, "run_times": {"this_property": ["r²SCAN single point with independent-particle optics (12 atoms, 784 k-points, 196-point k-mesh for the optics, 187 bands, k·p interpolation between the k-points, spin-polarised): 84 s on 16 vCPUs (AMD EPYC)."]}}